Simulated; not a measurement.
{"material": "amorphous Si₇₀Ge₂₀Sr₁₀ oxide", "nominal_atomic_percent": {"Ge": 6.9, "O": 65.52, "Si": 24.14, "Sr": 3.45}, "how_its_cells_were_made": "The learned potential PET-MAD-S 1.6 cooled 6 melts of about 100 atoms (starting temperature 4000 to 4400 K) at 88 to 98 K/ps, with its pressure corrected to DFT's, to 45% of their starting temperature, and then to 300 K in a few ps. VASP, in r²SCAN+rVV10 without spin, then relaxed each glass's atoms and volume at 0 K. Springs kept the hot anions from pairing. So fast a quench leaves more disorder than a real glass has, and the composition may really crystallise or unmix.", "cell": "Number 5 of 6. One cell's values scatter about the glass's.", "atoms_in_the_cell": {"Ge": 7, "O": 67, "Si": 25, "Sr": 3}, "structure": {"method": "A learned potential's quench, last relaxed in r²SCAN+rVV10 by our DFT code.", "cubic_cell_side_angstrom": 11.646, "positions_angstrom": {"Ge": [[7.9, 1.0, 1.43], [0.95, 6.27, 8.75], [3.4, 9.01, 2.98], [3.2, 9.59, 0.06], [3.46, 5.1, 7.91], [8.85, 0.09, 4.56], [1.53, 0.09, 10.23]], "O": [[1.95, 1.6, 9.4], [1.09, 3.7, 10.88], [1.38, 9.15, 6.84], [9.62, 5.3, 8.56], [3.15, 10.98, 6.5], [9.33, 9.64, 1.2], [6.83, 5.04, 1.19], [3.06, 3.04, 4.19], [10.19, 8.91, 10.05], [2.65, 9.16, 4.53], [8.92, 6.78, 4.58], [6.51, 7.96, 5.07], [11.15, 6.0, 3.56], [10.12, 3.05, 7.33], [7.86, 0.71, 3.32], [5.09, 9.35, 3.31], [2.87, 4.51, 6.38], [1.92, 0.66, 0.24], [7.42, 7.59, 0.63], [8.86, 4.37, 11.37], [7.73, 10.4, 7.37], [5.66, 0.2, 6.5], [2.64, 6.56, 8.4], [0.2, 11.12, 9.3], [11.34, 10.79, 2.67], [6.67, 10.74, 10.38], [0.82, 10.94, 5.08], [8.16, 0.92, 6.0], [7.11, 3.39, 7.25], [5.98, 6.9, 2.75], [10.46, 0.85, 4.44], [3.77, 2.01, 6.51], [2.75, 10.07, 1.73], [7.19, 5.64, 6.09], [9.7, 7.15, 1.66], [3.14, 3.96, 9.15], [0.51, 4.78, 7.97], [3.19, 7.37, 2.39], [8.93, 10.06, 5.06], [8.42, 7.98, 6.8], [4.59, 0.4, 11.57], [2.7, 7.94, 11.5], [11.23, 7.73, 5.57], [9.62, 0.61, 1.33], [6.7, 11.33, 1.31], [0.52, 6.22, 10.46], [11.55, 7.51, 8.19], [9.31, 11.37, 9.83], [3.46, 2.7, 11.32], [4.84, 6.54, 0.43], [7.66, 2.7, 1.71], [3.85, 0.54, 4.38], [2.65, 10.36, 10.25], [4.96, 9.53, 0.23], [2.39, 5.5, 0.65], [7.32, 0.93, 8.59], [10.44, 5.19, 5.97], [1.34, 1.18, 3.42], [3.58, 1.61, 2.06], [11.44, 5.25, 1.05], [5.25, 3.97, 5.47], [5.19, 5.29, 7.79], [7.77, 1.36, 11.15], [10.38, 9.64, 7.18], [11.28, 10.75, 11.64], [9.21, 4.64, 2.36], [7.72, 8.78, 2.92]], "Si": [[6.17, 4.53, 6.72], [7.79, 0.21, 10.02], [3.73, 3.38, 5.61], [2.38, 2.98, 10.15], [8.18, 4.12, 1.14], [10.41, 10.86, 1.33], [5.76, 10.93, 0.07], [6.29, 8.29, 3.51], [8.87, 9.54, 6.62], [10.37, 5.75, 2.16], [11.55, 8.53, 6.95], [6.26, 6.52, 1.2], [2.04, 10.09, 5.71], [3.39, 1.32, 0.5], [10.58, 4.56, 7.52], [7.16, 0.25, 7.12], [8.54, 8.31, 1.63], [2.92, 1.56, 3.51], [10.48, 6.45, 4.96], [0.97, 5.14, 11.61], [7.72, 7.08, 5.66], [10.6, 10.41, 10.14], [0.18, 0.13, 3.87], [3.3, 6.82, 0.86], [4.15, 0.51, 6.0]], "Sr": [[8.5, 3.18, 9.27], [8.79, 3.24, 5.36], [9.54, 6.73, 10.4]]}}, "density": {"method": "The volume that VASP's r²SCAN+rVV10 gave after the learned potential's quench.", "known_error": "It was 4% from the measured density (root mean square) in 45 oxide glasses and dense films.", "g_per_cm3": 2.68}, "thermal_conductivity": {"method": "Calculated by the harmonic theory of Allen and Feldman, in r²SCAN+rVV10 without spin, by our plane-wave PAW DFT code. That relaxed the cell's atoms again at its volume, to 0.003 eV/Å, and found its force constants by perturbation theory, at 500 eV and Γ. They were interpolated to 4×4×4 wavevectors, with the long-ranged forces of the Born charges. A mode's diffusivity sums its couplings to the others by the heat flux, and we gave that sum's delta function a Gaussian's standard deviation of 1.4 meV, which is four spacings of the lower half of the modes. The modes have Bose–Einstein statistics, and the structure is frozen at every temperature. Anharmonicity, the long free paths of sound waves, any electrons' heat and a film's interfaces are left out.", "known_error": "It usually reads low, and it failed its check on films. For about 55 bulk oxide glasses at room temperature, it gave a median 0.8 of the measured value, and 0.65 to 1.1 for eight in ten. About a quarter of those were measured as diffusivities, which we multiplied by our own heat capacities. For 19 oxide and nitride films the median was 0.8 too, but that range was 0.5 to 1.6, and it predicted the changes between one laboratory's films no better than assuming none. In–Zn and In–Ga–Zn oxides read 0.45 to 0.75, and no oxide of Hf or Zr could be checked. Other temperatures are nearly unchecked, and the cold values can be much lower still, as Si₃N₄'s was at 100 K.", "at_300_k_w_per_m_k": 0.672, "along_x_y_and_z_at_300_k_w_per_m_k": [0.845, 0.594, 0.578], "by_temperature_w_per_m_k": {"100 K": 0.371, "150 K": 0.493, "200 K": 0.573, "250 K": 0.629, "300 K": 0.672, "400 K": 0.733, "500 K": 0.771, "600 K": 0.797}}, "dielectric_response": {"method": "Perturbation theory in r²SCAN+rVV10 by our DFT code, on a shifted 2×2×2 mesh, with the ions' part from the harmonic modes at Γ. One soft mode can dominate that part in a cell.", "known_error": "These weren't themselves checked against measurements. In 356 oxide cells both constants were a median 2% above those of a method in VASP, whose static constant erred by about 25% against measured oxides. That one was 1.6 to 1.8 times too high for five of nine films with much La or Zr, and only 0.4 to 0.6 of the four highest measured constants, those of Nb₂O₅, SrTa₂O₆, LaLuO₃ and a bismuth borate.", "electronic_dielectric_constant": 2.27, "static_dielectric_constant": 4.72, "mean_born_charges_e": {"Ge": 3.17, "O": -1.62, "Si": 3.16, "Sr": 2.37}}, "run_times": ["r²SCAN+rVV10 relaxation, perturbation theory with a field and Allen–Feldman sums in our DFT code (102 atoms): 488 s on 16 vCPUs (AMD EPYC)."]}